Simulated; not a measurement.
{"property": "migration barrier, by several methods", "host": "GaN", "host_structure": "wurtzite", "defect": "interstitial W", "charge": 2, "unpaired_electrons": 2, "definition": "The highest point of the lowest path that was found on which the guest can travel without end in at least one direction, counted from the defect's lowest form (a form is a relaxed local minimum), at a fixed charge and spin. As for diffusion in equilibrium, the path needn't pass through that form, though a guest that starts there has to get out of it first. The guest may take a host atom's site while that atom stays beside it (within 3.3 Å for the lowest form, unless the path has a lower one, and about 4.7 Å on the way, or 0.3 Å more in the larger cell). It leaves out the energy to form the defect, and any trapping at others. That path is r²SCAN's, for travel within the (0 0 1) plane. A rough first look in r²SCAN tried the charges +6, +5, +4, +3 and +2. This one was taken as the lowest of those over part of the gap. It needn't be the stable one at a given Fermi level.", "in_every_method": "The structures are r²SCAN's, in fixed supercells on the host's r²SCAN lattice, and the other methods' values are at those. A method shares the doubts of those that it builds on. There is no zero-point, thermal or spin–orbit term, and the two functionals have no added dispersion term. The number of unpaired electrons is held. A charged cell has a uniform background, and no correction, which would nearly cancel in a barrier.", "check_against_measurements": "Only the two functionals were set against measurements of anything like this defect. The search can miss a lower form or path, which no later method would mend, and a measured barrier can include trapping or be along a harder direction.", "methods": [{"method": "r²SCAN", "program": "dft", "how": "Plane-wave PAW DFT, on the host's r²SCAN lattice, with the supercell fixed and all atoms free. Forms were relaxed from many starts and joined by climbing-image elastic bands, in r²SCAN at 420 eV, in 96 sites with one mean-value k-point. The search then went on from its low forms and hops in 300 sites with one mean-value k-point. In all it took 258 relaxations and 247 bands in r²SCAN. r²SCAN's barrier is from single points on the deciding structures, at 520 eV with 2×2×2 k-points. Those runs were made earlier, and aren't among the times below.", "known_error": "It missed 10 loosely measured barriers of interstitials, most in nitrides, by 0.43 eV on average (at worst 1.15 too low).", "barrier_eV": 1.07}, {"method": "HSE06", "program": "dft", "how": "r²SCAN's value, plus the change from r²SCAN to HSE06 in self-consistent single points, in 96 sites at 520 eV with one mean-value k-point.", "known_error": "With its own structures it did about as well as r²SCAN on those.", "barrier_eV": 1.1}, {"method": "RPA+ on r²SCAN's orbitals", "program": "dft", "how": "r²SCAN's value, plus the change from r²SCAN to exact exchange with random-phase correlation and a local short-range correction, evaluated once on r²SCAN's orbitals. That is for the whole cell of 96 sites at 500 eV, without the cores' correlation, at the one k-point (½, ½, 0).", "known_error": "It wasn't checked on this sort of defect, and was no nearer than r²SCAN to other guests' measured barriers. Another k-point moved its change by up to 0.24 eV in a test with a small gap, and by 0.03 or less in four others.", "barrier_eV": 1.09, "each_run_with_its_scf": ["45.8 minutes on 32 vCPUs, with 38 GiB", "48.8 minutes on 32 vCPUs, with 38 GiB"]}, {"method": "RPA+ on HSE06's orbitals", "program": "dft", "how": "HSE06's value, plus the change from HSE06 to exact exchange with random-phase correlation and a local short-range correction, evaluated once on HSE06's orbitals. That is for the whole cell of 96 sites at 500 eV, without the cores' correlation, at the one k-point (½, ½, 0).", "known_error": "It wasn't checked on this sort of defect, and was no nearer than r²SCAN to other guests' measured barriers. Other k-points moved its change by up to 0.05 eV in five hops in Si and Ge.", "barrier_eV": 1.1, "each_run_with_its_scf": ["72.2 minutes on 60 vCPUs, with 51 GiB", "59.2 minutes on 60 vCPUs, with 51 GiB"]}, {"method": "CCSD(T) embedded in RPA+", "program": "dft", "how": "The value in RPA+ on HSE06's orbitals, plus the change when coupled cluster with singles, doubles and perturbative triples replaces it for a region around the defect, in the same cell and at the same k-point. It keeps about 8 to 11 virtual natural orbitals for each occupied one, with an MP2 correction for more. The rest of the crystal stays in RPA+.", "known_error": "It wasn't checked on this sort of defect, and was no nearer than r²SCAN to other guests' measured barriers. A larger region or more virtual orbitals moved it by up to 0.03 eV in five simple closed-shell hops.", "why_null": "It wasn't run, since a region of whole shells, with all the nearest neighbours of the atoms that change, would have over about 33 occupied orbitals, the limit that was set for these machines' memory.", "barrier_eV": null}], "structures": {"about": "r²SCAN's places in the smaller cell, in Å, of the atoms near the change, at the minimum and then at the saddle, where like atoms are paired by nearness. The saddle needn't lie beside the minimum, so the arrows needn't show a single hop, and an atom's periodic image may be nearer to the guest than the place that is shown.", "unit_cell_ang": [[3.183, 0.0, 0.0], [-1.591, 2.757, 0.0], [0.0, 0.0, 5.183]], "supercell_ang": [[0.0, 0.0, -10.367], [9.549, -5.513, 0.0], [-9.549, -5.513, 0.0]], "atoms": ["W 0.00 0.00 0.00 → 0.22 0.17 0.83", "Ga -3.20 -0.07 0.58 → -3.29 -0.21 -0.41", "Ga -1.10 0.63 2.01 → -2.08 0.55 1.45", "N -4.77 -0.97 0.03 → -4.90 -1.06 -0.11", "N -3.00 -0.04 2.62 → -3.08 -0.01 2.90", "N 0.01 -0.01 3.39 → 0.13 -0.04 2.82", "N -1.67 -1.05 -0.16 → -1.56 -1.04 -0.12", "N -3.13 1.80 0.03 → -3.13 1.75 0.01", "N 1.70 -0.98 -0.05 → 1.64 -1.05 -0.01", "N 0.07 1.98 -0.16 → 0.10 1.97 0.00", "N -3.18 -0.01 -2.56 → -3.17 -0.06 -2.45", "N -1.47 2.62 2.61 → -1.55 2.74 2.65", "Ga -1.59 -1.19 3.57 → -1.48 -1.03 3.46", "Ga 0.24 1.97 3.57 → 0.09 1.88 3.34", "Ga -1.55 2.80 0.58 → -1.50 2.84 0.65", "Ga -4.74 -0.97 -1.93 → -4.94 -1.09 -2.10", "N 0.07 -0.04 -2.54 → 0.10 -0.01 -2.56", "Ga -3.18 1.83 3.32 → -3.17 1.89 3.44", "Ga -1.60 -1.02 -2.12 → -1.42 -1.05 -2.07", "Ga -3.14 1.81 -1.92 → -3.12 1.90 -2.02", "Ga 0.08 1.90 -2.12 → 0.08 1.83 -1.96", "Ga 1.73 -1.00 -2.06 → 1.67 -1.00 -1.95", "Ga 3.25 -0.03 0.69 → 3.20 -0.06 0.69", "Ga 1.66 2.75 0.67 → 1.74 2.77 0.68", "Ga -6.32 -0.02 0.67 → -6.33 -0.03 0.67", "Ga -4.72 -2.80 0.68 → -4.72 -2.83 0.67", "Ga 1.67 -0.97 3.34 → 1.75 -0.98 3.33", "Ga -4.73 2.73 0.67 → -4.73 2.70 0.70", "Ga -4.71 -0.97 3.26 → -4.72 -0.96 3.27", "Ga -1.55 -2.82 0.67 → -1.54 -2.81 0.67"]}, "run_times": ["r²SCAN single point, in the DFT code, 2 runs (97 atoms): 19 to 28 s each on 16 vCPUs (AMD EPYC).", "HSE06 single point, in the DFT code, 2 runs (97 atoms): 136 to 155 s each on 16 vCPUs (AMD EPYC).", "RPA+ single point on r²SCAN's orbitals, in the DFT code, 2 runs (97 atoms): 2,748 to 2,928 s each on 32 vCPUs (AMD EPYC).", "RPA+ single point on HSE06's orbitals, in the DFT code, 2 runs (97 atoms): 3,555 to 4,335 s each on 60 vCPUs (Intel Xeon)."]}